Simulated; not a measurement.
{"formula": "YMoB4", "space_group": "Pbam", "property": "Seebeck coefficient against doping and temperature", "of": {"carriers": "electrons"}, "method": {"name": "Boltzmann equation at a constant relaxation time, on r²SCAN's bands with spin–orbit coupling", "program": "The DFT code and BoltzTraP2 26.3.1", "known_error": "In our tests on 18 doped crystals with gaps under 1 eV in r²SCAN, it missed 76 measured coefficients by 24 μV/K in the median, and nine in ten by under 100. Our checks add no k-points between the lines that a note describes, so a value can occasionally be off by several times what they show, above all where many bands cross near an edge, as in a supercell."}, "notes": ["Each mass is that of one parabolic band with as many electrons and the same conductivity or Seebeck coefficient. Those are of the electrons alone, and count the undoped crystal's own among them.", "The values without an axis are for grains of all orientations side by side.", "While one sign of carrier conducts, the coefficient depends on how the relaxation time changes with energy, and not on its length. The second set of values has scattering in proportion to the density of states, which in doped crystals missed measurements by more, nearly always falling short, and sometimes had the wrong sign.", "Doping only moves the Fermi level in the static crystal's bands, which is crude at 10²¹ per cm³. Phonon drag and polarons are left out, and whether the crystal can be so doped or so heated isn't calculated.", "The remaining notes are on the crystal's structure and ground state.", "In an intermetallic compound, boride, carbide or silicide of a transition metal, the gap in r²SCAN can be too wide as well as too narrow."], "caution": "Some of these results are doubtful; see the notes after them.", "values": {"net_doping_per_cm3": [1e+18, 1e+19, 1e+20, 1e+21], "seebeck_coefficient_microvolt_per_K": {"300 K": [-575, -398, -217, -82], "600 K": [-14, -196, -303, -134], "900 K": [-18, -43, -213, -167]}, "seebeck_coefficient_with_scattering_by_density_of_states_microvolt_per_K": {"300 K": [-475, -301, -127, -47], "600 K": [124, -35, -218, -84], "900 K": [104, 88, -76, -114]}, "seebeck_coefficient_by_axis_microvolt_per_K": {"a": {"300 K": [-575, -390, -208, -79], "600 K": [-176, -307, -300, -131], "900 K": [-150, -171, -270, -166]}, "b": {"300 K": [-601, -412, -233, -91], "600 K": [-316, -395, -322, -142], "900 K": [-236, -252, -308, -174]}, "c": {"300 K": [-559, -398, -217, -77], "600 K": [151, -37, -292, -131], "900 K": [111, 89, -117, -164]}}, "conductivity_over_relaxation_time_1e18_per_ohm_m_s": {"300 K": [0.05, 0.49, 4.7, 38], "600 K": [0.74, 0.82, 3.9, 34], "900 K": [3.6, 3.6, 4.8, 29]}, "conductivity_over_relaxation_time_by_axis_1e18_per_ohm_m_s": {"a": {"300 K": [0.061, 0.6, 5.6, 41], "600 K": [0.63, 0.81, 4.5, 37], "900 K": [2.9, 3.0, 4.9, 32]}, "b": {"300 K": [0.033, 0.32, 3.2, 30], "600 K": [0.34, 0.49, 3.0, 28], "900 K": [1.8, 1.9, 3.4, 24]}, "c": {"300 K": [0.056, 0.54, 5.2, 41], "600 K": [1.3, 1.2, 4.4, 37], "900 K": [6.1, 5.9, 6.1, 32]}}, "undoped_seebeck_coefficient_microvolt_per_K": {"300 K": 51, "600 K": 9, "900 K": -15}, "undoped_seebeck_coefficient_with_scattering_by_density_of_states_microvolt_per_K": {"300 K": 146, "600 K": 140, "900 K": 106}, "undoped_seebeck_coefficient_by_axis_microvolt_per_K": {"a": {"300 K": -164, "600 K": -156, "900 K": -148}, "b": {"300 K": -370, "600 K": -301, "900 K": -234}, "c": {"300 K": 284, "600 K": 170, "900 K": 113}}, "undoped_conductivity_over_relaxation_time_1e18_per_ohm_m_s": {"300 K": 0.011, "600 K": 0.75, "900 K": 3.6}, "undoped_conductivity_over_relaxation_time_by_axis_1e18_per_ohm_m_s": {"a": {"300 K": 0.01, "600 K": 0.62, "900 K": 2.9}, "b": {"300 K": 0.0046, "600 K": 0.33, "900 K": 1.8}, "c": {"300 K": 0.018, "600 K": 1.3, "900 K": 6.1}}, "undoped_carriers_of_each_sign_per_cm3": {"300 K": 1e+17, "600 K": 8.6e+18, "900 K": 5.2e+19}, "fermi_level_above_the_conduction_band_bottom_eV": {"300 K": [-0.11, -0.05, 0.02, 0.14], "600 K": [-0.17, -0.14, -0.04, 0.11], "900 K": [-0.18, -0.17, -0.11, 0.08]}, "conductivity_mass_in_electron_masses": {"300 K": [0.57, 0.58, 0.61, 0.75], "600 K": [0.71, 0.71, 0.73, 0.83], "900 K": [0.86, 0.86, 0.86, 0.96]}, "seebeck_mass_in_electron_masses": {"300 K": [2.2, 2.2, 2.4, 2.8], "600 K": [2.6, 2.6, 2.6, 2.6], "900 K": [2.5, 2.5, 2.5, 2.4]}, "highest_power_factor_over_relaxation_time_1e10_W_per_m_K2_s": {"300 K": 28, "600 K": 63, "900 K": 82}, "doping_at_that_power_factor_per_cm3": {"300 K": 4e+20, "600 K": 7e+20, "900 K": 1e+21}, "seebeck_coefficient_at_that_power_factor_microvolt_per_K": {"300 K": -126, "600 K": -162, "900 K": -167}, "gap_of_these_bands_eV": 0.32}, "structure": {"cell": {"a": 6.024, "b": 11.638, "c": 3.623}, "sites": [["Y", "4g", 0.1272, 0.1496, 0], ["Mo", "4g", 0.1285, 0.417, 0], ["B", "4h", 0.0241, 0.6933, 0.5], ["B", "4h", 0.1138, 0.5473, 0.5], ["B", "4h", 0.1339, 0.9682, 0.5], ["B", "4h", 0.2141, 0.8142, 0.5]], "relaxed_in": "r²SCAN", "starting_structure": "a measured one from the Crystallography Open Database"}, "ground_state": {"method": "r²SCAN", "program": "dft", "energy_above_hull_meV_per_atom": 0, "magnetic_order": "none"}, "notes_on_the_results": {"notes": ["The undoped crystal's own electrons and holes change the coefficient by 10 μV/K or more up to 10¹⁸ per cm³ at 300 K, up to 10¹⁹ at 600 K and up to 10²⁰ at 900 K, and the second set's often at heavier doping and lower temperature too. Those values hang on the gap, and on giving electrons and holes the same relaxation time. r²SCAN usually makes a gap too narrow. HSE06 gives these bands a gap of 0.54 eV.", "The bands have a gap of 0.32 eV, against a gap of 0.32 eV without spin–orbit coupling.", "Within 0.3 eV of their bottom, the conduction bands have minima at a point near k = (0.4, 0, 0.1) (4 valleys), at a point near k = (0, 0, 0.25) (2 valleys, 0.06 eV higher), at a point near k = (0.5, 0, 0.1) (2 valleys, 0.12 eV higher), at a point near k = (0.3, 0.5, 0.14) (4 valleys, 0.12 eV higher) and further off at other points. Here k is in the reciprocal axes of the conventional cell. Valleys with a barrier of under 15 meV between them count as one. Where two bands cross, the interpolation can make the crossing look like a valley.", "The sums count the calculated bands' states within 1.2 eV of the band edges, with BoltzTraP2's limit on the Fermi function's argument (fd._FD_XMAX) set to 60. For the second set, our script finds the mean squared velocity at each energy in bins of 0.005 meV, on up to eight randomly shifted k-meshes.", "BoltzTraP2 interpolated the bands from 773 k-points that symmetry leaves distinct, and misses further points near the edges by about 2 meV. The crystal's lattice planes lie up to 11.6 Å apart, so each k-point near a band edge was put on a line of 12 across the zone, at right angles to those planes. As a check, the sums were repeated with lines of half as many, and with a Fourier series that is smoother from one line to the next, each time with other random shifts. That changes the given tables of Seebeck coefficients and conductivities by 2% or less, with a coefficient's size taken as at least 86 μV/K and at most 500.", "The undoped values hang on the gap, and the coefficient above all on the assumption that electrons and holes have the same relaxation time. At 900 K the two sets disagree even in its sign, so the bands alone don't settle it.", "The highest power factor is sought among the dopings of 10¹⁷ to 10²¹ per cm³ that give the coefficient the carriers' own sign, and leave the Fermi level within 0.5 eV of the gap. At 900 K it is still rising at one of those limits."]}, "run_times": {"this_property": ["r²SCAN+SOC single point with band energies, 7 runs (24 atoms, 72 k-points): from 24 s (bands at 14 k-points) to 4.8 min (bands at 164 k-points) on 16 vCPUs, summing to 14 min.", "BoltzTraP2, band interpolation and Boltzmann transport, 3 runs (24 atoms, 13 bands): from 29 s to 67 s (both of those: 773 irreducible k-points) on 4 vCPUs (Intel Xeon), summing to 2.5 min.", "BoltzTraP2, band interpolation and search for valleys (24 atoms, 13 bands, 451 irreducible k-points): 14 s on 4 vCPUs (AMD EPYC).", "Together these used 3.9 vCPU-hours."]}}